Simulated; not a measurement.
{"formula": "MnCrF4", "space_group": "P2_1/c", "property": "refractive index and optical absorption", "method": {"name": "r²SCAN+U by independent particles, moved to HSE06's gap, without excitons, local fields, phonons or spin–orbit coupling", "program": "dft", "known_error": "We have no test on magnets, and in our tests on 54 other crystals with direct gaps over 1.2 eV, it missed the refractive index measured below the gap by 3% on average."}, "notes": ["In a magnet one shift for all transitions is crude, and those within an ion's own shell, which colour many such crystals, are missing.", "The onsets share the error of HSE06's gap. In our tests on 44 magnetic insulators of 3d metals, HSE06 missed the measured gap, mostly an edge of absorption, by 0.7 eV on average, and was usually too wide.", "The remaining notes are on the crystal's structure and ground state.", "In our tests on five chlorides and bromides, the gap in r²SCAN with a U was up to 1.5 eV too narrow. We have tested no fluoride, whose gap may be several eV too narrow.", "r²SCAN+U can choose the wrong magnetic order, or give one to a crystal that really has none."], "caution": "Some of these results are doubtful; see the notes after them.", "values": {"refractive_index_at_long_wavelengths": 1.52, "electronic_permittivity": 2.32, "refractive_index_at_589_nm": 1.54, "refractive_index_at_589_nm_by_polarisation": {"at 29° from a": 1.53, "along b": 1.53, "at 48° from c": 1.55}, "birefringence_at_long_wavelengths": 0.013, "birefringence_at_589_nm": 0.015, "abbe_number": 54, "onset_of_direct_absorption_at_1_per_μm_eV": 3.88, "onset_above_band_gap_eV": 0.28, "onset_of_direct_absorption_at_10_per_μm_eV": 6.05, "direct_absorption_at_589_nm_per_μm": 0, "efficiency_of_an_ideal_solar_cell_0.5_μm_thick_by_direct_absorption_percent": 0.2}, "structure": {"cell": {"a": 5.697, "b": 4.83, "c": 6.037, "beta": 109.39}, "sites": [["Mn", "2a", 0, 0, 0], ["Cr", "2d", 0.5, 0, 0.5], ["F", "4e", 0.1633, 0.186, 0.3437], ["F", "4e", 0.3364, 0.7068, 0.6189]], "relaxed_in": "r²SCAN+U (U = 1.7 eV on Mn and 1 eV on Cr)", "starting_structure": "a calculated one from the Alexandria database"}, "ground_state": {"method": "r²SCAN+U", "program": "dft", "energy_above_hull_meV_per_atom": 15, "magnetic_order": "antiferromagnetic"}, "notes_on_the_results": {"notes": ["Every transition is moved up by 1.42 eV, which makes the least direct gap 3.66 eV, as in HSE06. The band gap in HSE06 is 3.60 eV, and without phonons nothing is absorbed between the two.", "The transition across r²SCAN+U's least direct gap, at Γ, is forbidden or nearly so: its Kane energy 2|p|²/m is under 0.01 eV. No transition at that point up to 3.0 eV higher has a mean Kane energy of 1 eV.", "Some polarisation reaches 1 per μm at 3.83 eV, but from 4.09 to 4.29 eV none does, and only at 4.89 eV do they all. The first polarisation lies nearly perpendicular to the ab plane and the last along a, 79° apart. In between, the strongest absorption falls back to 0.36 per μm, at 4.13 eV.", "Up to 11 eV, the mean ε₂, smoothed, has peaks of 0.46 at 6.3 eV, 0.67 at 8.1 eV, 1.9 at 10.1 eV and 1.9 at 10.6 eV.", "A weaker band lies below the main absorption, and the onset at 1 per μm may be either's.", "The remaining notes are on the crystal's structure and ground state.", "The lowest calculated mixture of competing phases rests on the fitted energy of Cr, with which that metal's compounds are usually off by 0.1 eV for each of its atoms, and seldom by over 0.3. Alloys and other metal-rich compounds of Cr are left out in r²SCAN+U, and one of them might lower the mixture."]}, "run_times": {"this_property": ["HSE06 single point with band energies (12 atoms, 48 k-points, bands at 6 k-points, spin-polarised): 37 s on 16 vCPUs (AMD EPYC).", "r²SCAN+U single point with independent-particle optics, 2 runs (12 atoms, 240 k-points, spin-polarised): 40 s (1 k-point for the optics, 38 empty bands) and 7.8 min (55 empty bands) on 16 vCPUs (AMD EPYC).", "Together these used 2.4 vCPU-hours."]}}